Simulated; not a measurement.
{"material": "amorphous Si₆₁Al₃₉ oxynitride with 17% N", "nominal_atomic_percent": {"Al": 14.64, "N": 10.62, "O": 51.84, "Si": 22.9}, "how_its_cells_were_made": "The learned potential PET-MAD-S 1.6 cooled 6 melts of about 100 atoms (starting temperature 3800 to 4400 K) at 83 to 97 K/ps, with its pressure corrected to DFT's, to 45% of their starting temperature, and then to 300 K in a few ps. VASP, in r²SCAN+rVV10 without spin, then relaxed each glass's atoms and volume at 0 K. Springs kept the hot anions from pairing. So fast a quench leaves more disorder than a real glass has, and the composition may really crystallise or unmix.", "cells": 6, "density": {"method": "The volume that VASP's r²SCAN+rVV10 gave after the learned potential's quench.", "known_error": "It was 4% from the measured density (root mean square) in 45 oxide glasses and dense films.", "g_per_cm3": 2.63}, "thermal_conductivity": {"method": "Calculated by the harmonic theory of Allen and Feldman, in r²SCAN+rVV10 without spin, by our plane-wave PAW DFT code. That relaxed each cell's atoms again at its volume, to 0.003 eV/Å, and found its force constants by perturbation theory, at 500 eV and Γ. They were interpolated to 4×4×4 wavevectors, with the long-ranged forces of the Born charges. A mode's diffusivity sums its couplings to the others by the heat flux, and we gave that sum's delta function a Gaussian's standard deviation of 1.5 to 1.6 meV, which is four spacings of the lower half of the modes. The modes have Bose–Einstein statistics, and the structure is frozen at every temperature. Anharmonicity, the long free paths of sound waves, any electrons' heat and a film's interfaces are left out.", "known_error": "It usually reads low, and it failed its check on films. For about 55 bulk oxide glasses at room temperature, it gave a median 0.8 of the measured value, and 0.65 to 1.1 for eight in ten. About a quarter of those were measured as diffusivities, which we multiplied by our own heat capacities. For 19 oxide and nitride films the median was 0.8 too, but that range was 0.5 to 1.6, and it predicted the changes between one laboratory's films no better than assuming none. In–Zn and In–Ga–Zn oxides read 0.45 to 0.75, and no oxide of Hf or Zr could be checked. Other temperatures are nearly unchecked, and the cold values can be much lower still, as Si₃N₄'s was at 100 K.", "numerical_tests": "In tests on three to fourteen oxide cells each, other k-points, a higher cutoff or HSE06 moved the value at 300 K by under 2%. Twice the atoms moved Al₂O₃'s by 2%, and SiO₂'s by −1 ± 8%. VASP's force constants, with our own sum, agreed within 3% in two cells.", "at_300_k_w_per_m_k": 1.05, "its_standard_error_over_the_cells": 0.04, "by_cell_at_300_k_w_per_m_k": {"1": 0.99, "2": 1.11, "3": 1.03, "4": 1.18, "5": 0.909, "6": 1.08}, "thermal_diffusivity_at_300_k_mm2_per_s": 0.533, "by_temperature_w_per_m_k": {"100 K": 0.453, "150 K": 0.677, "200 K": 0.841, "250 K": 0.961, "300 K": 1.05, "400 K": 1.17, "500 K": 1.24, "600 K": 1.29}}, "minimum_thermal_conductivity": {"method": "Cahill and Pohl's formula, for comparison, with the speeds of sound from Voigt's averages of VASP's r²SCAN+rVV10 elastic constants. For those a learned potential proposed how the ions follow a strain.", "known_error": "For about 75 oxides and nitrides, the value at 300 K was a median 1.0 times the measured one, and 0.7 to 1.6 for eight in ten. Such cells' Young's moduli average about a fifth under the measured ones, so the speeds are probably a tenth low.", "longitudinal_and_transverse_speeds_km_per_s": [7.16, 4.15], "at_300_k_w_per_m_k": 1.3, "at_high_temperature_w_per_m_k": 1.6}, "thermodynamics": {"method": "Our harmonic sums over the same r²SCAN+rVV10 modes of our DFT code, at constant volume.", "known_error": "They weren't checked against measurements. They leave out anharmonicity, expansion, the glass transition and the configurational entropy.", "heat_capacity_j_per_g_k": {"100 K": 0.235, "150 K": 0.395, "200 K": 0.534, "250 K": 0.65, "300 K": 0.747, "400 K": 0.89, "500 K": 0.984, "600 K": 1.05}, "vibrational_entropy_at_300_k_j_per_k_and_mole_of_atoms": 13.1, "zero_point_energy_mev_per_atom": 101.0}, "vibrations": {"method": "Our sums over the same harmonic r²SCAN+rVV10 modes and Allen–Feldman diffusivities of our DFT code, with the cells pooled. A participation ratio is 1 where all atoms share a mode's energy equally.", "known_error": "They weren't checked against measurements. In four cells of various glasses, VASP's wavenumbers agreed within about 5 cm⁻¹ (root mean square). So small a cell describes the lowest band poorly, and overstates a localised mode's participation ratio.", "columns": ["per cent of the modes", "their mean diffusivity in mm²/s", "per cent of the conductivity at 300 K", "their mean participation ratio at Γ", "per cent of the infrared intensity at Γ, by the Born charges of every cell"], "by_wavenumber_per_cm": {"0 to 100": [3.4, 1.123, 11.7, 0.38, 0.2], "100 to 200": [11.0, 0.75, 24.4, 0.48, 0.9], "200 to 300": [13.3, 0.618, 22.6, 0.47, 2.5], "300 to 400": [13.8, 0.519, 17.7, 0.49, 5.5], "400 to 500": [11.2, 0.41, 9.9, 0.46, 9.2], "500 to 600": [8.3, 0.356, 5.3, 0.38, 7.2], "600 to 700": [7.8, 0.312, 3.6, 0.35, 7.8], "700 to 800": [7.6, 0.236, 2.1, 0.29, 10.5], "800 to 900": [5.9, 0.173, 0.9, 0.18, 11.9], "900 to 1000": [5.0, 0.147, 0.5, 0.11, 13.8], "1000 to 1100": [7.1, 0.204, 0.7, 0.16, 18.4], "1100 to 1200": [4.7, 0.259, 0.5, 0.14, 10.3], "1200 to 1300": [1.0, 0.16, 0.1, 0.04, 1.8]}}, "dielectric_response": {"method": "Perturbation theory in r²SCAN+rVV10 by our DFT code, on a shifted 2×2×2 mesh, with the ions' part from the harmonic modes at Γ. One soft mode can dominate that part in a cell, so these are medians over every cell.", "known_error": "These weren't themselves checked against measurements. In 356 oxide cells both constants were a median 2% above those of a method in VASP, whose static constant erred by about 25% against measured oxides. That one was 1.6 to 1.8 times too high for five of nine films with much La or Zr, and only 0.4 to 0.6 of the four highest measured constants, those of Nb₂O₅, SrTa₂O₆, LaLuO₃ and a bismuth borate.", "electronic_dielectric_constant": 2.66, "static_dielectric_constant": 6.32, "mean_born_charges_e": {"Al": 2.72, "N": -2.05, "O": -1.76, "Si": 3.17}}, "run_times": ["r²SCAN+rVV10 relaxation, perturbation theory with a field and Allen–Feldman sums in our DFT code, 6 runs (96 to 101 atoms): 338 to 468 s each on 16 vCPUs (AMD EPYC)."]}